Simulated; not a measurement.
{"formula": "ScZn4", "space_group": "I4/mmm", "property": "relaxed structure and formation energy", "method": {"name": "r²SCAN", "program": "dft", "known_error": "On alloys and other crystals with few anions or none in our tests, it missed measured formation enthalpies by 0.05 eV per atom and volumes by 1.5% on average. Its competing phases and elements may have used any of our builds. Put on one zero, their energies agreed within 0.13 meV per atom in nine of ten, but about one magnetic run in fifty ended in another state."}, "notes": ["A learned potential took the relaxation's first steps, and DFT finished it. No distortion of lower symmetry was looked for, except any that an order of spins or orbitals brings, so the crystal may be unstable against one.", "The hull is built from a list of measured and predicted phases of these elements, in the same method. Most of those were relaxed by a learned potential and then loosely by DFT, which in a few left the potential's cell as it was.", "In our tests the cohesive energies of 22 transition metals missed by 0.4 eV per atom on average, and a compound carries its elements' errors in proportion.", "The states at the Fermi level are averaged over about 0.1 eV.", "A label such as Zn1 counts that element's sites, in the structure's order.", "The formation energy is relative to hcp Sc (ferromagnetic in r²SCAN, unlike the real metal; the moments lower that metal by about 40 meV per Sc atom) and hcp Zn.", "Our list of phases has no other structure of this formula, so none was compared."], "structure": {"cell": {"a": 3.829, "c": 11.162}, "sites": [["Sc", "2a", 0, 0, 0], ["Zn", "4d", 0, 0.5, 0.25], ["Zn", "4e", 0, 0, 0.3942]], "relaxed_in": "r²SCAN", "before_relaxation": {"source": "a calculated one from the Alexandria database", "space_group": "I4/mmm", "cell": {"a": 3.855, "c": 11.415}, "sites": [["Sc", "2a", 0, 0, 0], ["Zn", "4d", 0, 0.5, 0.25], ["Zn", "4e", 0, 0, 0.3954]]}}, "values": {"formation_energy_eV_per_atom": -0.242, "energy_above_hull_meV_per_atom": 69, "cohesive_energy_eV_per_atom": 2.22, "band_gap_eV": 0.0, "states_at_fermi_level_per_eV_per_atom": 0.49, "unenhanced_sommerfeld_coefficient_mJ_per_K2_per_mol_of_atoms": 1.15, "density_g_per_cm3": 6.22, "volume_Å3_per_atom": 16.37, "magnetic_order": "none", "dimensions_of_bonding": 3, "is_polar": false, "nearest_neighbours_Å": {"Zn–Zn": 2.36, "Sc–Zn": 2.95}, "neighbours": {"Sc": "16 Zn (8 at 2.95 and 8 at 3.38 Å)", "Zn1": "8 Zn (4 at 2.50 and 4 at 2.71 Å) and 4 Sc at 3.38 Å", "Zn2": "5 Zn (1 at 2.36 and 4 at 2.50 Å) and 4 Sc at 2.95 Å"}, "shortest_distances_of_other_pairs_Å": {"Sc–Sc": 3.83}, "lowest_mixture_of_other_formulas": [{"formula": "ScZn3", "space_group": "Pnma", "share_of_atoms": 0.5, "formation_energy_eV_per_atom": -0.359, "structure_is_by_analogy": true}, {"formula": "Sc3Zn17", "space_group": "Im-3", "share_of_atoms": 0.5, "formation_energy_eV_per_atom": -0.263, "structure_is_from": "the Materials Project"}], "energy_above_that_mixture_meV_per_atom": 69}, "notes_on_the_results": {"notes": ["No lower state came from starting with parallel or opposed spins."]}, "run_times": {"relaxation_and_ground_state": ["The learned potential PET-MAD, first guess at the structure, which DFT may not use (5 atoms): 12 s on 4 vCPUs (Intel Xeon).", "r²SCAN single point, 10 runs: from 4 s (5 atoms, 392 k-points, light settings) to 12 s (5 atoms, 400 k-points, spin-polarised, light settings) on 4 vCPUs (AMD EPYC), summing to 76 s.", "r²SCAN single point (10 atoms, 288 k-points, spin-polarised, light settings): 6 s on 16 vCPUs (AMD EPYC).", "r²SCAN relaxation, 2 runs (5 atoms, 5 steps): 14 s (512 k-points) and 15 s (1,125 k-points) on 4 vCPUs (AMD EPYC).", "r²SCAN single point with band energies (5 atoms, 576 k-points, bands at 210 k-points): 10 s on 4 vCPUs (AMD EPYC).", "Together these used 10 vCPU-minutes."]}}